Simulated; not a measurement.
{"formula": "SrTa2N4", "space_group": "Cmcm", "property": "infrared spectrum", "method": {"name": "r²SCAN, from the harmonic vibrations at Γ and the Born charges", "program": "dft", "known_error": "In our tests of r²SCAN on 200 measured infrared and Raman lines of 41 crystals, half of the frequencies were within 1.6% and nine in ten within 7%, soft ones worst, but no intensity was compared with a measurement."}, "notes": ["By symmetry, the optical modes are 6Ag + 4B1g + 2B2g + 6B3g, seen in Raman spectra alone; 7B1u + 7B2u + 4B3u, seen in infrared spectra alone; and 3Au, seen in neither.", "Only a few kinds of bond are examined in naming a mode's motion, so it may also stretch others.", "The lines are at their harmonic, transverse frequencies, and a negative one is imaginary. Stability away from Γ wasn't calculated. Intensities are areas, averaged over directions and for a mole of the formula as it's written. A relative one has the largest as 100, and is null where symmetry forbids the line. Brackets give the direction of the field that is absorbed. Only the main shares of the kinetic energy are given.", "The values leave out spin–orbit coupling."], "caution": "Some of these results are doubtful; see the notes after them.", "structure": {"cell": {"a": 3.131, "b": 10.521, "c": 10.651}, "sites": [["Sr", "4c", 0, 0.1102, 0.25], ["Ta", "8f", 0, 0.3648, 0.074], ["N", "4a", 0, 0, 0], ["N", "4c", 0, 0.4245, 0.25], ["N", "8f", 0, 0.2547, 0.6038]], "relaxed_in": "r²SCAN", "starting_structure": "a calculated one from the Alexandria database"}, "values": {"infrared_active_lines": 18, "strongest_line_cm-1": null, "as_calculated_for_the_unstable_structure": {"strongest_line_cm-1": null, "its_intensity_km_per_mol": null, "total_intensity_km_per_mol": 20734, "highest_polar_longitudinal_frequency_cm-1": 879, "lines": [{"frequency_cm-1": -198, "symmetry": "B3u (∥ a)", "relative_intensity": 100, "raman_active": false, "kinetic_energy": "N 76%, Ta 18%", "motion": "stretches Ta–N"}, {"frequency_cm-1": -153, "symmetry": "Au", "relative_intensity": null, "raman_active": false, "kinetic_energy": "N 55%, Ta 45%", "motion": "stretches Ta–N"}, {"frequency_cm-1": -40, "symmetry": "B1g", "relative_intensity": null, "raman_active": true, "kinetic_energy": "Ta 98%"}, {"frequency_cm-1": -33, "symmetry": "B2g", "relative_intensity": null, "raman_active": true, "kinetic_energy": "Ta 100%"}, {"frequency_cm-1": 87, "symmetry": "B1u (∥ c)", "relative_intensity": 2, "raman_active": false, "kinetic_energy": "Ta 88%"}, {"frequency_cm-1": 113, "symmetry": "Au", "relative_intensity": null, "raman_active": false, "kinetic_energy": "Ta 54%, N 46%"}, {"frequency_cm-1": 130, "symmetry": "B1g", "relative_intensity": null, "raman_active": true, "kinetic_energy": "Sr 97%"}, {"frequency_cm-1": 133, "symmetry": "Ag", "relative_intensity": null, "raman_active": true, "kinetic_energy": "Sr 52%, Ta 42%"}, {"frequency_cm-1": 134, "symmetry": "B3g", "relative_intensity": null, "raman_active": true, "kinetic_energy": "Ta 94%"}, {"frequency_cm-1": 161, "symmetry": "B3u (∥ a)", "relative_intensity": 12, "raman_active": false, "kinetic_energy": "Sr 76%, N 15%"}, {"frequency_cm-1": 162, "symmetry": "B2u (∥ b)", "relative_intensity": 0, "raman_active": false, "kinetic_energy": "Ta 87%"}, {"frequency_cm-1": 166, "symmetry": "B3g", "relative_intensity": null, "raman_active": true, "kinetic_energy": "Sr 92%"}, {"frequency_cm-1": 176, "symmetry": "B1u (∥ c)", "relative_intensity": 7, "raman_active": false, "kinetic_energy": "Sr 59%, Ta 27%"}, {"frequency_cm-1": 185, "symmetry": "Ag", "relative_intensity": null, "raman_active": true, "kinetic_energy": "Ta 92%"}, {"frequency_cm-1": 207, "symmetry": "B2u (∥ b)", "relative_intensity": 0, "raman_active": false, "kinetic_energy": "Sr 80%, Ta 18%"}, {"frequency_cm-1": 218, "symmetry": "B1u (∥ c)", "relative_intensity": 55, "raman_active": false, "kinetic_energy": "N 81%, Sr 15%", "motion": "stretches Ta–N"}, {"frequency_cm-1": 222, "symmetry": "B3g", "relative_intensity": null, "raman_active": true, "kinetic_energy": "Ta 94%"}, {"frequency_cm-1": 250, "symmetry": "Ag", "relative_intensity": null, "raman_active": true, "kinetic_energy": "Ta 54%, Sr 43%"}, {"frequency_cm-1": 341, "symmetry": "B2u (∥ b)", "relative_intensity": 40, "raman_active": false, "kinetic_energy": "N 92%", "motion": "stretches Ta–N"}, {"frequency_cm-1": 363, "symmetry": "B2u (∥ b)", "relative_intensity": 13, "raman_active": false, "kinetic_energy": "N 93%"}, {"frequency_cm-1": 388, "symmetry": "B3u (∥ a)", "relative_intensity": 1, "raman_active": false, "kinetic_energy": "N 98%"}, {"frequency_cm-1": 389, "symmetry": "B1g", "relative_intensity": null, "raman_active": true, "kinetic_energy": "N 98%"}, {"frequency_cm-1": 390, "symmetry": "B1u (∥ c)", "relative_intensity": 14, "raman_active": false, "kinetic_energy": "N 94%"}, {"frequency_cm-1": 421, "symmetry": "B1u (∥ c)", "relative_intensity": 8, "raman_active": false, "kinetic_energy": "N 95%", "motion": "stretches Ta–N"}, {"frequency_cm-1": 473, "symmetry": "Ag", "relative_intensity": null, "raman_active": true, "kinetic_energy": "N 91%"}, {"frequency_cm-1": 492, "symmetry": "Au", "relative_intensity": null, "raman_active": false, "kinetic_energy": "N 99%", "motion": "stretches Ta–N"}, {"frequency_cm-1": 510, "symmetry": "B3u (∥ a)", "relative_intensity": 15, "raman_active": false, "kinetic_energy": "N 99%", "motion": "stretches Ta–N"}, {"frequency_cm-1": 511, "symmetry": "B2u (∥ b)", "relative_intensity": 0, "raman_active": false, "kinetic_energy": "N 100%"}, {"frequency_cm-1": 521, "symmetry": "B3g", "relative_intensity": null, "raman_active": true, "kinetic_energy": "N 98%", "motion": "stretches Ta–N"}, {"frequency_cm-1": 554, "symmetry": "Ag", "relative_intensity": null, "raman_active": true, "kinetic_energy": "N 100%", "motion": "stretches Ta–N"}, {"frequency_cm-1": 569, "symmetry": "B2u (∥ b)", "relative_intensity": 2, "raman_active": false, "kinetic_energy": "N 90%", "motion": "stretches Ta–N"}, {"frequency_cm-1": 582, "symmetry": "B1u (∥ c)", "relative_intensity": 9, "raman_active": false, "kinetic_energy": "N 99%", "motion": "stretches Ta–N"}, {"frequency_cm-1": 587, "symmetry": "B3g", "relative_intensity": null, "raman_active": true, "kinetic_energy": "N 99%"}, {"frequency_cm-1": 597, "symmetry": "B2g", "relative_intensity": null, "raman_active": true, "kinetic_energy": "N 100%", "motion": "stretches Ta–N"}, {"frequency_cm-1": 603, "symmetry": "B1g", "relative_intensity": null, "raman_active": true, "kinetic_energy": "N 100%", "motion": "stretches Ta–N"}, {"frequency_cm-1": 625, "symmetry": "Ag", "relative_intensity": null, "raman_active": true, "kinetic_energy": "N 99%"}, {"frequency_cm-1": 713, "symmetry": "B2u (∥ b)", "relative_intensity": 0, "raman_active": false, "kinetic_energy": "N 100%", "motion": "stretches Ta–N"}, {"frequency_cm-1": 801, "symmetry": "B1u (∥ c)", "relative_intensity": 13, "raman_active": false, "kinetic_energy": "N 100%", "motion": "stretches Ta–N"}, {"frequency_cm-1": 866, "symmetry": "B3g", "relative_intensity": null, "raman_active": true, "kinetic_energy": "N 97%", "motion": "stretches Ta–N"}]}}, "ground_state": {"method": "r²SCAN", "program": "dft", "energy_above_hull_meV_per_atom": 3, "magnetic_order": "none"}, "notes_on_the_results": {"notes": ["The mode at 198i cm⁻¹ would give the strongest line if its frequency were real. No line or strength counts as a value, since the structure is unstable.", "The Born charges, as means over directions and each element's atoms, are 2.52 for Sr, 7.33 for Ta and −4.30 for N. A line's dipole needn't follow from the mean Born charges, since their principal values run from 2.15 to 3.19 for Sr, from 4.83 to 9.16 for Ta and from −8.40 to −1.97 for N.", "An imaginary frequency means that in r²SCAN the crystal would distort along that vibration. Moving the atoms along the vibration at 198i cm⁻¹ would lower the space group to Ama2.", "The remaining notes are on the crystal's structure and ground state.", "At its size, the gap in r²SCAN is typically 20 to 40% too narrow, by our tests, and can be under half the real one."]}, "run_times": {"this_property": ["r²SCAN DFPT Γ-point phonons, permittivity and Born charges with their ground state (14 atoms, 180 k-points, further k-points of its own for the field's response): 69 s on 16 vCPUs (AMD EPYC)."]}}